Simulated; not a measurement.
{"formula": "Bi2TeSe2", "space_group": "R3m", "property": "dielectric response", "method": {"name": "r²SCAN perturbation theory for the field, and r²SCAN+rVV10 finite displacements for the vibrations, at 0 K", "program": "dft", "known_error": "In our tests of r²SCAN on salts of Pb or Bi, without spin–orbit coupling, the static permittivity was typically 17% from the measured one and up to 68% (12 crystals), and the electronic permittivity was typically 26% too low where it was over 10 (6 crystals)."}, "notes": ["r²SCAN can greatly overstate the polar distortion of a salt of Pb or Bi, and the frequencies and the static permittivity may then be well off.", "The indices and the reflectance, at normal incidence, hold well below the gap and above the vibrations, and the polarisability is by Clausius and Mossotti's relation. A single permittivity is a mean over directions, and the single index and the reflectance follow from the mean electronic permittivity. The principal indices are listed lowest first, and the birefringence is their spread.", "Tensors have x along a and y in the plane of a and b, and a Born tensor is that of the atom at its site's listed position, with a row for each direction of the field. An element's sites are numbered in the structure's order.", "The listed frequencies are harmonic, at Γ and transverse, with each degenerate set given once. Stability away from Γ wasn't calculated.", "The static permittivity is for a cell that keeps its shape, so it leaves out any part from a piezoelectric strain.", "The remaining notes are on the crystal's structure and ground state.", "The ground state's two gaps alone don't show whether spin–orbit coupling has inverted the bands.", "Without spin–orbit coupling, the gap in r²SCAN+rVV10 of a compound of Pb, Bi or Po can be far wider than the real one, as it is in PbTe and Bi₂Te₃.", "With spin–orbit coupling a gap in r²SCAN+rVV10 is usually too narrow, unless the bands are inverted, so it needn't be nearer the real one than the gap without."], "caution": "Some of these results are doubtful; see the notes after them.", "values": {"static_permittivity": 61.1, "electronic_permittivity": 18.0, "ionic_permittivity": 43.1, "refractive_index": 4.24, "principal_refractive_indices": [3.602, 4.531, 4.531], "birefringence": 0.929, "reflectance_below_the_gap": 0.383, "electronic_polarisability_Å3_per_formula_unit": 31.4, "static_permittivity_tensor": [[83.2, 0, 0], [0, 83.2, 0], [0, 0, 16.9]], "electronic_permittivity_tensor": [[20.5, 0, 0], [0, 20.5, 0], [0, 0, 13.0]], "born_charges_e": [{"site": "Bi1", "mean": 4.72, "tensor": [[5.8, 0, 0], [0, 5.8, 0], [0, 0, 2.57]]}, {"site": "Bi2", "mean": 5.66, "tensor": [[7.14, 0, 0], [0, 7.14, 0], [0, 0, 2.69]]}, {"site": "Te", "mean": -2.13, "tensor": [[-3.0, 0, 0], [0, -3.0, 0], [0, 0, -0.38]]}, {"site": "Se1", "mean": -4.73, "tensor": [[-5.34, 0, 0], [0, -5.34, 0], [0, 0, -3.51]]}, {"site": "Se2", "mean": -3.52, "tensor": [[-4.6, 0, 0], [0, -4.6, 0], [0, 0, -1.37]]}], "infrared_active_frequencies_cm-1": [38, 67, 75, 117, 134, 142, 155, 169], "permittivity_that_each_adds": [0.46, 0.12, 41.0, 0.05, 0.23, 0.81, 0.37, 0.02], "other_optical_frequencies_cm-1": [], "highest_polar_longitudinal_frequency_cm-1": 171}, "measured": ["Measured on Bi2Se2Te (rhombohedral tetradymite-type, R-3m): highest zone-centre phonon 159 cm⁻¹ (300 K, polarised micro-Raman).", "Measured on Bi2Se2Te (alloy, rhombohedral tetradymite, mixed Se/Te outer layers, R-3m): highest zone-centre phonon 165 cm⁻¹ (Raman spectroscopy)."], "structure": {"cell": {"a": 4.223, "c": 30.063}, "sites": [["Bi", "3a", 0, 0, 0], ["Bi", "3a", 0, 0, 0.2074], ["Te", "3a", 0, 0, 0.3927], ["Se", "3a", 0, 0, 0.6028], ["Se", "3a", 0, 0, 0.8235]], "relaxed_in": "r²SCAN+rVV10", "starting_structure": "a calculated one from the Materials Project"}, "ground_state": {"method": "r²SCAN+rVV10", "program": "dft", "energy_above_hull_meV_per_atom": 1, "magnetic_order": "none"}, "notes_on_the_results": {"notes": ["The least direct gap is only 0.63 eV in r²SCAN, whose gaps are usually too narrow, and spin–orbit coupling is left out, so the electronic permittivity and the figures that follow from it may be far off.", "Of the 43.1 that the ions add to the mean permittivity, 41.0 comes from the vibration at 75 cm⁻¹ (kinetic energy 56% Se and 36% Bi). The lowest vibration that adds 0.1 or more is at 38 cm⁻¹ (79% Bi and 14% Te), and adds 0.46. The polar vibrations' mean frequency, weighted by what each adds and taken over inverse squares, is 74 cm⁻¹.", "The lowest optical vibration's kinetic energy is 79% Bi and 14% Te, and the highest one's 54% Se, 33% Bi and 13% Te.", "Spin–orbit coupling more than halves the gap in r²SCAN+rVV10, so these values, which leave it out, may be far off.", "The remaining notes are on the crystal's structure and ground state.", "Learned potentials relaxed some other structures of this formula and put them higher, and DFT didn't calculate them, so one may still be lower."]}, "run_times": {"this_property": ["r²SCAN+rVV10 finite-difference Γ-point phonons with their ground state (5 atoms, 338 k-points): 52 s on 16 vCPUs (AMD EPYC).", "r²SCAN DFPT permittivity and Born charges with their ground state (5 atoms, 338 k-points, further k-points of its own for the field's response): 55 s on 16 vCPUs (AMD EPYC).", "Together these used 29 vCPU-minutes."]}}